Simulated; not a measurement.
{"formula": "CuInBr4", "space_group": "P-42c", "property": "Bader charges", "method": {"name": "r²SCAN+rVV10, with Bader's analysis of the density", "program": "our DFT code", "known_error": "In our tests on over 100 crystals, our DFT code's and VASP's mean charges of an element differed by 0.01 e in the median, and by about 0.3 e at most, in perchlorates, where our DFT code's match a calculation with all the electrons."}, "notes": ["A Bader charge is not an oxidation state: in a salt it's usually smaller, and in an alloy it also counts how the atoms share the space.", "Our own script averages the atoms' charges, and gives any maximum of the density on a bond between two like atoms of a non-metal or metalloid to those atoms.", "The remaining notes are on the crystal's structure and ground state.", "r²SCAN binds monovalent Cu in halides too weakly against divalent Cu and the metal, by 0.3 to 0.5 eV for each Cu atom in our tests against measurement. So it makes the real CuCl, CuBr and CuI unstable, and halides with less Cu too stable.", "r²SCAN+rVV10 puts Cu's and Ag's filled d levels too high, so such a compound's gap is typically 1 to 2 eV too narrow, and can close."], "structure": {"cell": {"a": 5.632, "c": 11.194}, "sites": [["Cu", "2e", 0, 0, 0], ["In", "2b", 0.5, 0, 0.25], ["Br", "8n", 0.2654, 0.2433, 0.62]], "relaxed_in": "r²SCAN+rVV10", "starting_structure": "a calculated one, made by putting other elements into a structure from the Materials Project or the Crystallography Open Database and relaxing it with the learned potential PET-OMat"}, "values": {"mean_charges_e": {"Cu": 0.54, "In": 1.43, "Br": -0.49}, "mean_basin_volumes_Å3": {"Cu": 15.6, "In": 19.1, "Br": 35.7}}, "ground_state": {"method": "r²SCAN+rVV10", "program": "our DFT code", "energy_above_hull_meV_per_atom": 44, "magnetic_order": "none"}, "run_times": {"this_property": ["Our DFT code, r²SCAN+rVV10 single point with Bader charges (12 atoms, 128 k-points): 40 s on 4 vCPUs (Intel Xeon)."]}}